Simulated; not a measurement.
{"material": "amorphous SiO₂/largely crystalline HfO₂ with an oxide layer of 75% Ca and 25% Zr", "family": "dipole layers between amorphous silica and largely crystalline hafnia", "design": {"dopant": "Ca", "codopant": "Zr", "share": 25}, "added_cations_1e14_per_cm2": {"Ca": 5.44, "Zr": 1.81}, "method": "Learned potentials made this structure. NEP89 quenched the two films, and PET-MAD relaxed them, and then, with every mass set to 25 u, melted the middle of the stack at 5000 K, held it at 3200 K for 4.5 ps, cooled it to 1400 K in 9 ps and then to 100 K, and relaxed it. r²SCAN at 500 eV (PAW, Γ point, dipole correction) then relaxed it for up to 12 steps, towards 0.12 eV/Å. Atoms tagged 0 stayed where the potentials put them, and those tagged 2 moved as one body. The undoped stacks' and crystalline oxides' values were calculated beforehand in the DFT code, with the same PAW files. A threshold shift is the vacuum step of a blank, which is the same stack with a layer of HfO₂, less this stack's.", "check_against_measurements": "This method missed its check: for six elements, differences between mean shifts were 0.32 V off, where 0.25 was allowed and predicting no change gives 0.44. That supports a large change's direction, and not its size. The other quantities are unchecked. No measured shift was compared for Ca. No measured shift was compared for Zr.", "limits": "There is no silicon channel, gate metal or fixed charge, and the layer was put at the interface by hand. The potentials have no explicit long-range electrostatics. PET-MAD's energies favour large dipoles more than r²SCAN's do, so it probably exaggerates differences between layers. The slab's free faces can set its gap. The melt's height is fixed by an assumed volume for each oxide, which the added thickness mostly repeats.", "note": "This is one small glass. Its step scatters from glass to glass by 0.6 to 1.2 V, depending on the layer, so only the mean of many is a prediction. A state's shares are as the DFT code divides it among the atoms, and another division would give other shares.", "zero_of_the_shifts": "The blank only adds HfO₂ to HfO₂, which should shift nothing, yet its vacuum step lies 0.26 ± 0.05 V from that of the stack with no layer, for an unknown cause. So the zero of these shifts is unsure by about that much, and those from the blank were mostly more negative than the measured ones.", "threshold_shift_of_all_cells_V": {"mean": -0.646, "standard_error": 0.07, "cells": 127, "mean_from_the_stack_with_no_layer": -0.382}, "r2SCAN": {"vacuum_step_hafnia_less_silica_eV": -0.935, "slab_gap_eV": 4.469, "highest_filled_state_shares": {"O": 0.96, "Si": 0.0, "Hf": 0.04, "Ca": 0.0, "Zr": 0.0}, "lowest_empty_state_shares": {"O": 0.43, "Si": 0.02, "Hf": 0.1, "Ca": 0.09, "Zr": 0.36}, "threshold_shift_V": -0.355, "largest_force_left_eV_per_angstrom": 0.094, "dopants": {"Ca": {"effective_coordination_number": 4.75, "oxygen_bond_angstrom": 2.354, "share_of_its_oxygens_on_Si": 0.58, "share_of_its_oxygens_on_Hf": 0.42}, "Zr": {"effective_coordination_number": 4.72, "oxygen_bond_angstrom": 2.026, "share_of_its_oxygens_on_Si": 0.33, "share_of_its_oxygens_on_Hf": 0.56}}, "Si_O_Si_bridges": 41, "oxygens_on_one_Si": 14, "O_O_bonds": 0}, "structure_from_the_learned_potentials": {"cell_angstrom": [10.5, 10.5, 29.0], "elements": "O Si O Si O O O Si Si Si Si O O O O O O O Si O O O O O O O O Si Si O O O Si Si Si Si O O O O O Si O Si Si O O Si O O O Si Si Si O O Si O O O O O O O O O O Si Si O O Si O O O Hf Hf O O O O Hf Hf O O Hf O O O Hf Hf O Hf O O O O O O Hf Hf Hf O Hf Hf O O O O O O O O O Hf Hf Hf O O O O Hf Hf O O O Hf O O Hf O Hf Hf O Hf O O O O Hf O O O O O O Ca O Ca O Zr O Ca Zr Ca Ca O O O O Ca O", "tags": "000111001000100001110011001000101100001100001110000111111100111110111110122111221122221221111121112222111211111111122221222222111121212122122222111111111111111111", "positions_angstrom": [[5.39, 8.342, 5.936], [2.246, 3.444, 6.02], [2.34, 6.485, 8.004], [2.257, 8.77, 11.668], [9.151, 5.335, 10.797], [8.918, 9.913, 13.019], [1.194, 2.421, 5.302], [0.856, 8.887, 6.518], [7.786, 4.717, 10.167], [4.861, 2.137, 6.634], [2.404, 6.354, 6.375], [0.125, 1.775, 7.627], [9.63, 9.598, 10.489], [1.341, 10.381, 6.081], [5.27, 7.155, 8.252], [6.27, 3.005, 6.646], [5.158, 4.375, 8.495], [3.427, 3.742, 10.372], [5.81, 1.993, 16.332], [9.765, 8.264, 15.327], [3.773, 2.955, 5.727], [7.704, 4.504, 8.53], [0.433, 0.888, 11.964], [6.102, 6.924, 12.902], [3.962, 6.274, 6.006], [1.108, 8.76, 8.116], [5.338, 8.133, 10.622], [6.443, 4.4, 7.499], [5.823, 9.786, 6.55], [7.312, 9.922, 5.961], [4.03, 5.99, 11.445], [1.628, 7.661, 5.78], [5.509, 6.639, 11.473], [6.923, 1.922, 11.0], [0.986, 2.712, 8.607], [5.941, 8.342, 9.107], [6.418, 5.698, 6.507], [5.719, 9.681, 8.178], [2.472, 10.136, 10.786], [2.307, 7.74, 10.412], [4.353, 1.982, 8.185], [0.433, 1.247, 6.124], [5.031, 0.62, 6.076], [8.786, 10.09, 6.513], [1.915, 1.104, 11.24], [3.262, 8.741, 12.898], [3.436, 9.549, 17.771], [1.553, 7.498, 9.017], [9.752, 8.802, 6.25], [9.444, 0.815, 5.662], [1.853, 4.984, 5.685], [2.989, 4.752, 11.623], [0.165, 5.228, 10.2], [8.852, 8.042, 16.584], [2.988, 1.53, 12.344], [3.086, 2.349, 18.075], [10.141, 9.97, 11.974], [5.478, 2.27, 10.394], [0.121, 3.906, 9.254], [8.699, 10.322, 8.129], [7.537, 8.434, 9.439], [6.542, 5.64, 10.639], [6.757, 1.615, 12.583], [0.241, 6.628, 9.396], [1.626, 1.874, 9.841], [2.088, 3.343, 7.619], [1.404, 5.118, 11.253], [8.317, 9.856, 9.596], [4.535, 3.127, 9.366], [7.845, 3.2, 10.771], [7.432, 0.513, 10.341], [5.295, 6.881, 6.65], [6.082, 9.295, 18.168], [7.756, 0.57, 23.694], [7.428, 9.32, 21.88], [2.079, 4.119, 18.289], [7.325, 0.519, 18.41], [3.609, 7.532, 19.451], [10.196, 0.575, 23.643], [4.899, 9.326, 21.684], [8.839, 0.527, 19.736], [4.769, 5.665, 19.477], [1.065, 4.07, 22.169], [2.505, 4.069, 23.696], [4.946, 7.574, 23.642], [8.901, 5.82, 23.269], [0.974, 5.911, 18.095], [7.756, 4.07, 23.698], [2.178, 2.32, 21.881], [9.708, 2.504, 19.615], [7.228, 7.6, 18.54], [7.037, 0.832, 16.165], [7.734, 4.28, 17.541], [6.094, 0.578, 20.058], [2.506, 0.569, 23.695], [5.57, 1.69, 17.925], [8.152, 2.364, 18.192], [0.851, 0.518, 19.92], [7.428, 2.321, 21.882], [3.65, 5.819, 23.27], [3.651, 9.318, 23.269], [6.315, 4.071, 22.17], [6.336, 3.505, 16.234], [10.063, 6.014, 19.54], [10.088, 9.332, 19.555], [2.178, 9.32, 21.881], [4.69, 1.456, 15.334], [5.989, 7.529, 20.092], [8.8, 4.421, 19.35], [0.742, 4.087, 19.999], [1.733, 3.799, 15.965], [8.96, 6.693, 17.567], [8.699, 9.261, 17.795], [5.939, 3.964, 19.963], [4.55, 2.336, 19.614], [1.064, 0.57, 22.17], [8.902, 2.32, 23.271], [10.196, 4.075, 23.639], [10.15, 2.327, 21.685], [8.759, 7.646, 19.884], [7.756, 7.57, 23.695], [1.066, 7.57, 22.167], [8.901, 9.32, 23.27], [2.505, 7.568, 23.693], [10.15, 9.329, 21.684], [10.149, 5.829, 21.684], [4.572, 9.361, 19.575], [3.503, 5.533, 17.722], [9.254, 4.102, 16.366], [2.214, 7.582, 17.972], [2.178, 5.818, 21.881], [2.058, 0.566, 18.149], [6.315, 7.57, 22.169], [3.495, 0.551, 19.821], [6.315, 0.569, 22.169], [1.493, 0.88, 16.087], [7.428, 5.819, 21.883], [10.197, 7.575, 23.64], [6.366, 5.841, 18.097], [3.651, 2.319, 23.271], [4.9, 2.326, 21.687], [4.946, 4.074, 23.642], [4.946, 0.572, 23.641], [4.899, 5.829, 21.686], [0.744, 8.825, 12.394], [7.263, 7.932, 16.18], [2.917, 2.376, 14.393], [0.461, 2.385, 18.061], [5.306, 9.457, 15.987], [2.486, 7.596, 16.005], [7.754, 0.748, 14.101], [9.426, 1.659, 14.72], [7.731, 7.946, 13.824], [0.074, 2.613, 16.056], [4.81, 10.272, 12.355], [3.027, 5.586, 15.251], [3.431, 4.113, 19.838], [3.028, 4.349, 13.188], [0.851, 7.654, 20.031], [0.879, 9.208, 17.942], [1.262, 9.241, 15.075], [6.374, 9.751, 14.017]]}, "structure_after_r2SCAN": {"cell_angstrom": [10.5, 10.5, 29.0], "elements": "O Si O Si O O O Si Si Si Si O O O O O O O Si O O O O O O O O Si Si O O O Si Si Si Si O O O O O Si O Si Si O O Si O O O Si Si Si O O Si O O O O O O O O O O Si Si O O Si O O O Hf Hf O O O O Hf Hf O O Hf O O O Hf Hf O Hf O O O O O O Hf Hf Hf O Hf Hf O O O O O O O O O Hf Hf Hf O O O O Hf Hf O O O Hf O O Hf O Hf Hf O Hf O O O O Hf O O O O O O Ca O Ca O Zr O Ca Zr Ca Ca O O O O Ca O", "tags": "000111001000100001110011001000101100001100001110000111111100111110111110122111221122221221111121112222111211111111122221222222111121212122122222111111111111111111", "positions_angstrom": [[5.39, 8.342, 5.936], [2.246, 3.444, 6.02], [2.34, 6.485, 8.004], [2.382, 8.789, 11.624], [9.14, 5.348, 10.79], [8.907, 9.676, 12.753], [1.194, 2.421, 5.302], [0.856, 8.887, 6.518], [7.78, 4.712, 10.164], [4.861, 2.137, 6.634], [2.404, 6.354, 6.375], [0.125, 1.775, 7.627], [9.734, 9.445, 10.32], [1.341, 10.381, 6.081], [5.27, 7.155, 8.252], [6.27, 3.005, 6.646], [5.158, 4.375, 8.495], [3.375, 3.65, 10.301], [5.645, 1.708, 15.841], [9.674, 8.092, 14.884], [3.773, 2.955, 5.727], [7.704, 4.504, 8.53], [0.377, 0.785, 11.822], [5.814, 6.731, 12.936], [3.962, 6.274, 6.006], [1.108, 8.76, 8.116], [5.345, 8.082, 10.609], [6.443, 4.4, 7.499], [5.823, 9.786, 6.55], [7.312, 9.922, 5.961], [3.951, 5.933, 11.212], [1.628, 7.661, 5.78], [5.407, 6.582, 11.42], [6.963, 1.903, 10.935], [0.986, 2.712, 8.607], [5.941, 8.342, 9.107], [6.418, 5.698, 6.507], [5.719, 9.681, 8.178], [2.568, 10.171, 10.762], [2.368, 7.77, 10.364], [4.353, 1.982, 8.185], [0.433, 1.247, 6.124], [5.031, 0.62, 6.076], [8.786, 10.09, 6.513], [1.864, 1.085, 11.18], [3.352, 8.818, 12.881], [3.24, 9.436, 17.318], [1.553, 7.498, 9.017], [9.752, 8.802, 6.25], [9.444, 0.815, 5.662], [1.853, 4.984, 5.685], [2.966, 4.686, 11.523], [0.152, 5.224, 10.195], [8.73, 7.867, 16.112], [2.849, 1.62, 12.298], [2.922, 2.257, 17.539], [10.187, 9.823, 11.816], [5.513, 2.258, 10.344], [0.121, 3.906, 9.254], [8.699, 10.322, 8.129], [7.536, 8.411, 9.43], [6.546, 5.629, 10.652], [6.708, 1.604, 12.501], [0.249, 6.632, 9.414], [1.607, 1.831, 9.785], [2.088, 3.343, 7.619], [1.377, 5.07, 11.246], [8.359, 9.804, 9.573], [4.543, 3.114, 9.342], [7.882, 3.19, 10.742], [7.544, 0.5, 10.334], [5.295, 6.881, 6.65], [5.887, 9.101, 17.597], [7.57, 0.432, 23.159], [7.242, 9.182, 21.345], [1.889, 4.012, 17.822], [7.151, 0.313, 17.9], [3.437, 7.419, 18.987], [10.011, 0.437, 23.108], [4.714, 9.188, 21.149], [8.666, 0.373, 19.22], [4.586, 5.545, 18.971], [0.88, 3.932, 21.634], [2.319, 3.93, 23.161], [4.76, 7.436, 23.107], [8.716, 5.682, 22.734], [0.819, 5.798, 17.592], [7.57, 3.932, 23.163], [1.993, 2.182, 21.346], [9.472, 2.374, 19.117], [7.059, 7.447, 18.021], [6.986, 0.702, 15.747], [7.431, 4.082, 17.092], [5.917, 0.386, 19.536], [2.32, 0.431, 23.16], [5.327, 1.386, 17.403], [7.872, 2.213, 17.777], [0.675, 0.372, 19.411], [7.242, 2.183, 21.347], [3.465, 5.681, 22.735], [3.466, 9.18, 22.734], [6.13, 3.933, 21.636], [6.011, 3.272, 15.789], [9.868, 5.884, 19.004], [9.914, 9.202, 19.028], [1.992, 9.182, 21.346], [4.611, 1.073, 14.787], [5.815, 7.382, 19.561], [8.601, 4.296, 18.825], [0.54, 3.959, 19.48], [1.53, 3.788, 15.62], [8.848, 6.548, 17.111], [8.533, 9.108, 17.283], [5.784, 3.81, 19.367], [4.373, 2.213, 19.078], [0.879, 0.432, 21.635], [8.716, 2.182, 22.736], [10.011, 3.937, 23.104], [9.965, 2.189, 21.15], [8.576, 7.522, 19.386], [7.571, 7.432, 23.16], [0.88, 7.432, 21.632], [8.715, 9.182, 22.735], [2.32, 7.43, 23.158], [9.964, 9.191, 21.149], [9.964, 5.691, 21.149], [4.413, 9.264, 19.048], [3.347, 5.429, 17.267], [8.928, 3.931, 15.871], [2.052, 7.479, 17.538], [1.992, 5.68, 21.346], [1.894, 0.466, 17.679], [6.13, 7.432, 21.634], [3.317, 0.458, 19.329], [6.129, 0.431, 21.634], [1.408, 0.847, 15.653], [7.243, 5.681, 21.348], [10.011, 7.437, 23.105], [6.167, 5.707, 17.56], [3.465, 2.181, 22.736], [4.715, 2.188, 21.152], [4.76, 3.936, 23.107], [4.761, 0.433, 23.106], [4.714, 5.69, 21.151], [0.848, 8.774, 12.298], [7.154, 7.71, 15.692], [2.808, 2.313, 14.364], [0.239, 2.255, 17.585], [5.015, 8.966, 15.358], [2.497, 7.544, 15.596], [7.751, 0.508, 13.806], [9.434, 1.444, 14.318], [7.668, 7.725, 13.401], [-0.126, 2.585, 15.611], [4.695, 10.645, 12.439], [3.047, 5.534, 14.932], [3.26, 3.984, 19.356], [3.099, 4.275, 13.061], [0.677, 7.531, 19.483], [0.699, 9.101, 17.387], [1.157, 9.18, 14.787], [6.36, 9.566, 13.628]]}, "run_times": ["melt and quench of 2 cells with the learned potential PET-MAD, 64 runs (162 atoms): 1,955 to 5,903 s each on 4 vCPUs (AMD EPYC, Intel Xeon).", "r²SCAN relaxation, 127 runs (162 atoms): 81 to 926 s each on 16 vCPUs (AMD EPYC, Intel Xeon).", "HSE06 single point, 4 runs (162 atoms): 489 to 983 s each on 16 vCPUs (AMD EPYC, Intel Xeon)."]}